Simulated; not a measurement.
{"film": "amorphous InGaZnO₄ (cooled at 3 K/ps)", "defect": "one added H", "method": "Plane-wave PAW DFT in VASP 6.6.1, with the potentials In_d, Ga_d_GW, Zn, O and H, at 450 eV, in a periodic amorphous cell of about 72 metal atoms, made self-consistent at the one k-point (¼, ¼, ¼). Each run begins with a rough one in PBEsol, which in a charged cell gives a BRMIX warning, as it starts from neutral atoms. Every run is a single point at a structure that r²SCAN relaxed in our DFT code, in a cell that a learned potential had quenched. A defect's structure is a minimum from a search about one site. It needn't be the lowest there, nor its charge the stable one. The cell has one defect for about 100 O, and a uniform background cancels any charge. Its O are matched to the perfect film's by the least movement, which also names any vacant site, and a distance from the defect is from the nearest of that site and its H. r²SCAN and LAK are meta-GGAs, and HSE06 is a screened hybrid. A shift is a core electron's binding energy, as XPS sees it, less its element's mean in the perfect cell. An initial-state shift has no hole, and is that of the depth of r²SCAN's 1s level, for the metals too. A shift with the hole comes from the cost in total energy of taking an electron from one atom's O 1s, In 3d, Ga 2p or Zn 2p shell and out of the cell, while the valence electrons relax, without spin, and the atoms and the other core electrons are held. That cost less the 1s level's depth is set against its mean over eight O, or two atoms of that metal, drawn at random from the perfect cell, and the difference is added to the initial-state shift. A defect's cell is aligned with the perfect one on the levels of the half of the atoms that lie furthest from the defect. The atoms described are any hydroxyl's O, the nearest metal to any H on metal and, where electrons are trapped, the nearby metal or pair of metals whose spheres gain most s electrons in r²SCAN. Beside an H, those must also match the metals that hold the electrons in our DFT code. If that leaves no O or no metal, the most changed one is added, which is that within 4 Å whose 1s level the defect moves most, up or down. In, Ga and Zn count as bonded to O within 2.65, 2.35 and 2.5 Å, and to H within 2.45, 2.2 and 2.25, and H to O within 1.3.", "film's_making": "The film is modelled by 8 cubic, periodic and stoichiometric cells of 168 atoms, with no surface and no hydrogen of their own. A learned potential cooled each from a melt, at 3 K/ps from 1,900 to 700 K, at no pressure. r²SCAN relaxed the cells to zero pressure, though a cube keeps a shear stress of about 1 GPa, and aged them: it put a vacancy (neutral, and +2) or a proton at each O, or a hydride beside each metal atom, relaxed, undid that and relaxed again, and kept any form that was over 0.04 eV lower with no O–O or metal–metal bond. A wider search can still find lower ones. A sputtered or ALD film isn't made so, and its structure may differ.", "known_errors": "An initial-state shift can have the wrong sign beside a defect: in our first 450 or so defects, r²SCAN's hole added 0.4 to 1.0 eV at a hydroxyl, and took 0.3 to 1.0 eV from a metal with trapped electrons, 0.2 ± 0.1 from a hydride's metal and 0.1 ± 0.2 from an O beside a vacancy. Beside a charged defect that was alone, with no free carriers, the shifts would be roughly 0.2 eV higher for each positive charge and lower for each negative one, which can be 100% of them, and that isn't added. The few drawn atoms leave the zero of the shifts with a hole unsure by about 0.04 eV, or 8% of a shift of 0.5 eV. In five defects' cells, a cutoff of 600 eV or four k-points moved r²SCAN's shifts by at most 0.01 eV, or 2% of their mean size. Between gases, such shifts were within about 5% of those of PySCF with all electrons, though each metal had only two or three gases. No larger cell was tried, and no second code has repeated a film.", "lab_check": "Against hydroxyls' measured O 1s shifts in eight crystalline hydroxides and oxyhydroxides, r²SCAN's were 14% (0.16 eV) off on average, mostly too small, which passes our bar of 25%. LAK's and HSE06's were 12% off. In amorphous InGaZnO₄, ZnGa₂O₄ and ZnAl₂O₄, seven separations of O 1s from a metal's line, less the same in that metal's own oxide, were 92% (0.23 eV) off in r²SCAN, which misses that bar, though the sources themselves scatter by 0.1 to 0.3 eV. The shifts of metal–metal bonds in GaSe and InSe had the right sign and were 33% too small, but are too few for a test. No shift at a vacancy or a hydride was checked.", "series": "XPS shifts: added H atoms in amorphous InGaZnO₄ (cooled at 3 K/ps)", "cell": {"name": "cell 2, site 154", "atoms_with_no_defect": "In24 Ga24 Zn24 O96", "side_Å": 12.95, "film's_density_g/cm³": 5.88}, "charge": "−1", "hydrogen_is": "a hydroxyl", "atoms_within_4_Å_of_the_defect_or_described_below,_by_their_numbers_in_this_cell,_xyz_in_Å": "H 168: 0.00 0.00 0.00; O 112: -0.67 -0.22 0.67; O 154: 1.28 0.28 -1.61; Ga 33: -0.74 1.29 1.85; O 141: 1.20 1.69 1.36; In 8: -0.38 -2.28 1.30; Ga 42: 1.02 -1.53 -1.96; O 93: 0.40 -2.67 -0.62; O 85: 2.59 -1.15 0.46; In 16: 2.75 0.93 -0.09; Ga 31: 0.47 1.36 -2.87; O 153: -1.33 1.15 -2.73; O 160: -2.67 1.52 1.09; O 147: 0.79 -1.56 2.87; In 4: -3.07 1.16 -1.28; O 105: -3.05 -0.97 -1.64; Ga 44: 2.47 -1.32 2.25; O 74: -0.28 -1.74 -3.23; O 165: -1.00 3.63 -0.35; O 151: -1.23 0.62 3.55; O 104: -2.33 -2.87 1.01", "about_this_form": ["A wider search in r²SCAN has since found a lower form at this site and charge.", "In r²SCAN this form's highest filled level lies over the conduction edge or within 0.3 eV of it, so in a larger cell the band may take its electrons.", "Its H is bonded as at charge +1, and metals nearby trap the two further electrons. Except in Ga-rich films with no In, such forms nearly always lie over their site's form at +1 in HSE06, even with the Fermi level at the conduction edge."], "atoms": [{"line": "O 1s of atom 112", "is": "a hydroxyl's O", "neighbours_(and_how_many_O_each_metal_has)": "Ga at 1.92 Å (5 O), In at 2.18 Å (5 O); H at 0.971 Å", "from_the_defect_Å": 0.97, "in_the_perfect_film": "Ga at 1.85 Å (4 O), In at 2.05 Å (5 O), In at 2.13 Å (5 O)", "moved_from_there_Å": 0.26, "initial-state_shift_in_r²SCAN_eV": 0.43, "of_which_the_change_from_the_perfect_film_eV": 0.62, "shift_with_the_hole_eV": {"r²SCAN": 1.23, "LAK": 1.38, "HSE06": 1.22}}, {"line": "In 3d of atom 4", "is": "a metal with a share of the trapped electrons", "neighbours": "O at 2.16, 2.26 and 2.43 Å; nearest metal Zn at 2.92 Å", "from_the_defect_Å": 3.52, "in_the_perfect_film": "O at 2.05, 2.05, 2.13, 2.18 and 2.33 Å; nearest metal Zn at 3.06 Å", "moved_from_there_Å": 1.55, "s_electrons_gained_in_r²SCAN": 0.3, "initial-state_shift_in_r²SCAN_eV": 0.36, "of_which_the_change_from_the_perfect_film_eV": 0.34, "shift_with_the_hole_eV": {"r²SCAN": -0.47, "LAK": -0.42, "HSE06": -0.56}}], "other_atoms_within_4_Å": {"columns": "the atom (and its neighbours), its distance from the defect in Å, its initial-state shift in r²SCAN, and the change in that from the perfect film, in eV", "rows": ["O 154 (InGa2) 2.08 0.48 0.03", "Ga 33 (5 O, was 4 O) 2.37 0.18 0.20", "O 141 (In3Ga, was In2Ga) 2.48 -0.41 0.00", "In 8 (5 O) 2.65 0.05 0.01", "Ga 42 (4 O) 2.69 0.10 0.07", "O 93 (InGa2) 2.77 0.18 -0.01", "O 85 (InGaZn) 2.87 -0.22 0.11", "In 16 (6 O) 2.91 -0.13 0.22", "Ga 31 (4 O) 3.21 0.29 -0.12", "O 153 (In2Ga, was In2GaZn) 3.25 -0.28 -0.51", "O 160 (InGa2Zn, was InGaZn) 3.26 0.16 0.52", "O 147 (InGaZn) 3.36 -0.10 -0.23", "O 105 (In3) 3.60 -0.49 -0.09", "Ga 44 (4 O) 3.60 -0.19 -0.04", "O 74 (In2Ga) 3.68 -0.34 0.10", "O 165 (InZn2) 3.78 -0.58 -0.31", "O 151 (InGa2) 3.81 -0.11 -0.03", "O 104 (In2Ga) 3.83 -0.11 0.03"]}, "initial-state_shifts_in_r²SCAN_of_the_cell's_95_O_other_than_a_hydroxyl's": {"mean_change_from_the_perfect_film_of_the_12_within_4_Å_eV": -0.03, "greatest_eV": {"here": 1.0, "at_the_same_sites_in_the_perfect_film": 0.99}, "number_over_+0.8_eV": {"here": 3, "at_the_same_sites_in_the_perfect_film": 5}}, "rough_addition_to_the_shifts_beside_the_defect_if_it_were_alone,_with_no_background_or_free_carriers,_as_a_point_charge_in_the_film's_calculated_static_permittivity_eV": -0.2, "mean_seconds_for_one_hole_on_16_vCPUs,_with_the_last_two_starting_from_r²SCAN's_orbitals": {"the start in PBEsol": 236, "r²SCAN": 292, "LAK": 422, "HSE06": 2348}, "run_times": ["r²SCAN ground state, with core levels and field gradients, in VASP, 2 runs (168 to 169 atoms): 777 to 793 s each on 16 vCPUs (AMD EPYC).", "single points with a core hole in r²SCAN, then LAK, then HSE06, in VASP, 2 runs (169 atoms): 3,078 to 3,519 s each on 16 vCPUs (AMD EPYC, Intel Xeon).", "LAK ground state, with core levels and field gradients, in VASP (169 atoms): 891 s on 16 vCPUs (Intel Xeon).", "HSE06 ground state, with core levels and field gradients, in VASP (169 atoms): 3,990 s on 16 vCPUs (Intel Xeon)."]}